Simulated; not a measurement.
{"formula": "C28H18N6", "space_group": "P-1", "property": "spin–orbit splittings at the band edges", "method": {"name": "r²SCAN with spin–orbit coupling", "program": "dft", "known_error": "In our tests on 11 semiconductors with no atom heavier than tellurium, r²SCAN's split-off energies were typically 5% under the measured ones (in Carrier and Wei, arXiv:cond-mat/0403409), while its gaps are usually too narrow, and its spin splittings have had only one test against measurement (Sakano et al., arXiv:1205.3005)."}, "notes": ["The bands, and so the gap, were made self-consistent with spin–orbit coupling, with no atom moved.", "The crystal has an inversion, which with time reversal keeps every level twofold, so no band's spins are split.", "Coordinates of k are in the reciprocal axes of the conventional cell."], "caution": "The crystal's structure or ground state is in some doubt; see the notes after the results.", "structure": {"cell": {"a": 6.874, "b": 8.441, "c": 9.574, "alpha": 91.5, "beta": 108.87, "gamma": 110.14}, "sites": [["C", "2i", 0.002, 0.4615, 0.2226], ["C", "2i", 0.0189, 0.388, 0.3539], ["C", "2i", 0.0243, 0.9448, 0.1428], ["C", "2i", 0.0407, 0.8838, 0.2894], ["C", "2i", 0.1321, 0.159, 0.9849], ["C", "2i", 0.1228, 0.776, 0.6475], ["C", "2i", 0.1547, 0.6283, 0.9131], ["C", "2i", 0.1647, 0.1117, 0.1306], ["C", "2i", 0.2782, 0.869, 0.784], ["C", "2i", 0.295, 0.796, 0.919], ["C", "2i", 0.3299, 0.2315, 0.2536], ["C", "2i", 0.3969, 0.2054, 0.4043], ["C", "2i", 0.4452, 0.3992, 0.2333], ["C", "2i", 0.4611, 0.9276, 0.033], ["H", "2i", 0.2001, 0.871, 0.3434], ["H", "2i", 0.0921, 0.2393, 0.726], ["H", "2i", 0.1156, 0.5902, 0.2296], ["H", "2i", 0.1443, 0.461, 0.4589], ["H", "2i", 0.1114, 0.8306, 0.5457], ["H", "2i", 0.1728, 0.571, 1.014], ["H", "2i", 0.0271, 0.9743, 0.3658], ["H", "2i", 0.2404, 0.2832, 0.9745], ["H", "2i", 0.446, 0.1153, 0.7391], ["N", "2i", 0.4289, 0.0354, 0.8156], ["N", "2i", 0.4623, 0.1931, 0.5299], ["N", "2i", 0.4644, 0.4624, 0.7827]], "relaxed_in": "r²SCAN+rVV10", "starting_structure": "a measured one from the Crystallography Open Database"}, "values": {"r²SCAN_gap_without_the_coupling_eV": 0.28, "r²SCAN_gap_with_the_coupling_eV": 0.28, "valence_top_at": "Γ", "conduction_bottom_at": "zone-boundary point k = (0, 0.5, −0.5)", "valence_spin_splitting_meV": 0, "valence_spin_splitting_coefficient_α_eV_Å": 0, "conduction_spin_splitting_meV": 0, "conduction_spin_splitting_coefficient_α_eV_Å": 0}, "ground_state": {"method": "r²SCAN+rVV10", "program": "dft", "energy_above_hull_meV_per_atom": 265, "magnetic_order": "none"}, "notes_on_the_results": {"notes": ["Without the coupling, neither edge is a threefold level that lies clear of the other bands, so no split-off energy is given.", "The remaining notes are on the crystal's structure and ground state.", "Its volume ends 7% smaller than in the measured structure from which it began. The calculation leaves out thermal and zero-point expansion.", "In r²SCAN+rVV10, a gap as narrow as this crystal's is often half the real one, or less."]}, "run_times": {"this_property": ["r²SCAN single point, 2 runs (52 atoms): 4 s (18 k-points) and 18 s (96 k-points) on 16 vCPUs.", "r²SCAN single point with band energies, 2 runs (52 atoms, 60 k-points): 11 s (bands at 15 k-points) and 21 s (bands at 154 k-points) on 16 vCPUs (AMD EPYC).", "r²SCAN+SOC single point with band energies (52 atoms, 36 k-points, with a search for the band edges over many further k-points): 16 s on 16 vCPUs (AMD EPYC).", "Together these used 19 vCPU-minutes."]}}